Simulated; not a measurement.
{"title": "Selective deposition: binding and first reactions of SiH₂I₂ [diiodosilane] on bare TiN(100)", "notation": "A star marks what is bound to the surface.", "series": [{"series": "Selective deposition: SiH₂I₂ [diiodosilane] on each surface", "what_changes": "the surface"}, {"series": "Selective deposition: each precursor on bare TiN(100)", "what_changes": "the precursor"}], "method": {"slab": "The slab was cut from the bulk crystal, with 4 atomic layers. The lowest 2 are held at the bulk's places. For this record DFT relaxed all but the 52 held atoms of the slab's 104 (Ti₅₂N₅₂), in a periodic cell of 10.77 by 10.77 Å at 90° (1.16 nm²) that is 25 Å high.", "dft": "Plane-wave PAW DFT, with a cutoff of 510 eV (around which the plane waves fade out), a 3×3 mesh of k-points centred on Γ, Gaussian smearing of 0.2 eV and a dipole correction. Each gas is one molecule in a box, at the same cutoff. Structures were converged on r²SCAN+rVV10's own forces, to 0.03 eV/Å unless a doubt says otherwise, by our optimiser, in which a learned potential only chooses the next point. Each energy is then a single point with a search for lower electronic states, magnetic ones included. The values in optB88-vdW, rev-vdW-DF2 and RPBE are such single points on r²SCAN+rVV10's structures, and not those methods' own minima or saddles. RPBE has no dispersion term, so can put a state that dispersion binds, as it does a large adsorbed molecule, far too high.", "search_for_poses": "Poses of the whole molecule were proposed by the learned potential PET-MAD-S 1.6.0 and another learned potential, from 208 starts and by brief heating. DFT relaxed 6 of the lowest. The bound state is the lowest that stayed whole, of those and of the reactions' own starts, and a lower one may exist.", "search_for_reactions": "The sorts of reaction were chosen by rule, from the molecule's groups and the face's sites. Each was searched with the potential PET-MAD (PET-MAD-S 1.6, learned from r²SCAN without spin), with D3(BJ) added, from many docked starts at a few sites of each kind and from the lowest poses, by climbing from half-made bonds and by driving them. DFT followed the likeliest paths of the likeliest sorts, going by their tops and by how firmly their products are held. A product is its own path's, and a lower one may lie at another site. No barrier was searched for between the gas, the bound state and a path's own start. A lower path, or another reaction altogether, may exist.", "warnings": "The optimiser's points go through the program's interface for dynamics, which can warn of a trajectory's energy whenever the search jumps to an unrelated structure. A real change of electronic state at a given structure shows against its single point, and is then listed as a doubt.", "states": "All of these are r²SCAN+rVV10's, unless a key names another method. An atom's number is its place in the cell, and a bonded neighbour is any atom within about 1.3 times the sum of the covalent radii, which at a saddle can be a mere contact. Energies count from the surface before the step, with any arriving gas far away. An imaginary wavenumber is from DFT's curvature along a direction that the optimiser's model gave, so its size is a lower limit. Where a molecule has no bound empty level, its LUMO is a state of its box. A d band's centre is taken from 10 eV below the Fermi level to 5 eV above. The dipole is the whole cell's, and is positive where its positive end is on top. Positions are those of the molecule and the atoms that hold it, with the vacuum along +z."}, "known_errors": ["This method's transition states missed our check against measurements: r²SCAN+rVV10 put 18 of 19, mostly of small molecules on silicon and metals, lower against the gas than experiments do, and was off by 0.38 eV on average (76% of their mean size, or 3.7 decades in a rate at 250 °C), and rev-vdW-DF2 by 0.30 eV (59%). A second check judged r²SCAN+rVV10's mean errors by pass marks that we fixed beforehand. Its measurements are mostly of small molecules, and its desorptions mostly of weakly bound ones, near 200 K. The 55 free-energy barriers to desorption from metals were 22% off, mostly too high, which passes, but is no better than guessing one value for all (rev-vdW-DF2 was 30% off, mostly too low, and misses). Without Au and Ag r²SCAN+rVV10's error is 32%, which would miss. The 31 on bare oxides and graphite were 18% off, which passes (rev-vdW-DF2 was 29% off, and misses). The 20 prefactors of desorption were 1.5 decades off, mostly too high, which only just passes, but is no better than guessing one value for all. The 16 free-energy barriers to a first reaction on metals were 26% off, mostly too low, which misses (rev-vdW-DF2 was 26% off, mostly too low, and misses). The 14 free-energy barriers to a layer's decomposition on metals were 51% off, mostly too high, which misses, and is no better than guessing one value for all (rev-vdW-DF2 was 50% off, and misses). The worst was four times too high, in a perfect layer that left its fragments no free site, and 3 more layers gave no value. The 10 chances that a precursor reacts at a collision were 4.2 decades off, too high in 8, which misses, and is no better than guessing one value for all (rev-vdW-DF2 was 4.0 decades off, too high in 8, and misses). About half of those references are our estimates from the dose that saturates a face, whereas the calculation is for its best site. The 12 chances that H₂ or CH₄ reacts at a collision with a metal were 1.6 decades off, too high in 12, which passes (rev-vdW-DF2 was 1.0 decades off, too high in 10, and passes). The 43 full layers' densities were 27% off, which misses. On metals the outcome was right for 42 of 43 molecules that react on heating, and 18 of 27 that leave whole, which misses. Another 5 of its slowest cases hadn't ended. No rate was checked for a precursor of Mo, Ru or Hf, on a native oxide, or for any precursor on a layer.", "In r²SCAN+rVV10, 39 bound states moved by 0.02 eV on average (1% of the binding), and by 0.2 eV at most. The tops of 34 fastest reactions moved by 0.11 eV (11% of the barrier): four were lower by 0.1 to 0.5 eV, and three were higher, the worst by 0.8 and 1.2 eV. Once a slower reaction's top fell by 0.5 eV, which made it the fastest. Both searches share their potentials and their rules for sites, so they can miss the same path.", "Outside the rates, energies are electronic ones, extrapolated to no smearing, with no zero-point, thermal or entropy terms and no spin–orbit coupling. They hold for this slab and coverage, and the slab's size wasn't varied for this case.", "The face is one ideal slab, without steps, defects or impurities other than any that its description names, and it carries one such molecule in each cell.", "These are calculated steps on ideal slabs, and no forecast of whether or where a film grows, even where the methods agree. A rule that we built on such steps called 22 of 50 published cases of selective deposition rightly (44%), where always saying “no selectivity” gets 25."], "binding": {"value": {"quantity": "adsorption energy, which is negative where it binds. With its sign turned it's the barrier to desorption, if none lies in the way of adsorption", "eV": {"r²SCAN+rVV10": -2.58, "optB88-vdW": -2.39, "rev-vdW-DF2": -2.19, "RPBE": -1.1}, "agreement": "The slab's 3 methods with dispersion agree on the sign, and span 0.39 eV, or 15% of r²SCAN+rVV10's value. RPBE, without dispersion, has the same sign as r²SCAN+rVV10."}, "relaxed_poses_above_the_lowest_in_r²SCAN+rVV10_eV": "0.00 (it reacted), 0.18, 0.27 (it reacted), 0.61 (it reacted), 0.67, 0.67. These are the relaxations' own energies, before any search for a lower magnetic state.", "held_by": "1 bond between its Si and the face's Ti and 2 bonds between its I and the face's Ti", "shortest_distances_Å": {"its Si to the face's Ti": 2.66, "its I to the face's Ti": 2.85}, "its_most_stretched_bond": "Si–I, by 20%", "states": {"the surface alone": {"bonded_neighbours_Å": {"Ti85": "N72 2.00, N97 2.12, N98 2.12, N93 2.12, N99 2.12", "Ti89": "N76 2.00, N102 2.12, N98 2.12, N101 2.12, N97 2.12"}, "bader_charges_e": {"Ti85": 1.84, "Ti89": 1.84}, "work_function_eV": 2.79, "d_band_centres_from_the_fermi_level_eV": {"Ti85": 0.6, "Ti89": 0.6}, "dipole_e_Å": -0.14}, "the free molecule": {"bonded_neighbours_Å": {"Si105": "H106 1.48, H107 1.48, I109 2.44, I108 2.44", "I108": "Si105 2.44"}, "bader_charges_e": {"Si105": 2.51, "I108": -0.59}, "homo_lumo_gap_eV": {"r²SCAN+rVV10": 4.9}}, "the bound molecule": {"bonded_neighbours_Å": {"Ti85": "N93 2.12, N98 2.12, N97 2.12, N99 2.13, N72 2.14, Si105 2.66", "Ti89": "N76 2.11, N102 2.12, N101 2.12, N98 2.13, N97 2.13, I108 2.85", "Si105": "H107 1.49, H106 1.49, Ti85 2.66, I109 2.91, I108 2.92", "I108": "Ti89 2.85, Si105 2.92"}, "bader_charges_e": {"Ti85": 1.85, "Ti89": 1.88, "Si105": 1.38, "I108": -0.57, "sum over the atoms from the gas": -1.15}, "work_function_eV": 4.54, "dipole_e_Å": -1.28}}, "vibrations": {"method": "r²SCAN+rVV10, harmonic, with imaginary wavenumbers written as negative", "moving_atoms": "H2I2Si", "zero_point_energy_less_the_reactants_eV": -0.03, "wavenumbers_per_cm": [2173, 2150, 896, 704, 673, 319, 236, 115, 105, 94, 85, 78, 41, 29, 28]}, "positions_Å": "N72 14.91 11.60 10.24; N76 17.40 9.94 10.26; Ti85 14.91 11.60 12.38; Ti86 12.42 13.26 12.37; Ti89 17.40 9.94 12.37; N93 12.83 11.17 12.34; N97 15.32 9.51 12.34; N98 16.99 12.03 12.34; N99 14.51 13.68 12.34; N101 17.82 7.86 12.35; N102 19.48 10.36 12.35; Si105 14.93 11.63 15.04; H106 15.61 12.63 15.91; H107 14.28 10.66 15.97; I108 17.34 9.99 15.22; I109 12.51 13.24 15.22"}, "reactions": [{"sort": "scission of its Si–I bond", "equation": "SiH₂I₂ → SiH₂I* + I*", "reacting_bonds": {"where_the_path's_search_began": "with only the ligand brought to a Ti atom bonded to five N", "bonds_to_break": ["Si105–I108"], "pairs_that_the_search_drew_together": ["I108–Ti90"]}, "outcome": "No barrier was found along this path. DFT followed it downhill to the reacted state. It starts 0.42 eV below the reactants apart, with the gas's nearest atom 4.0 Å from one of the surface's.", "doubts": ["Some of these results are doubtful; see the notes after them."], "values": [{"quantity": "reaction energy with all the products on the surface, from the reactants apart", "eV": {"r²SCAN+rVV10": -2.47, "optB88-vdW": -2.29, "rev-vdW-DF2": -2.09, "RPBE": -0.9}, "agreement": "The slab's 3 methods with dispersion agree on the sign, and span 0.38 eV, or 15% of r²SCAN+rVV10's value. RPBE, without dispersion, has the same sign as r²SCAN+rVV10."}], "states": [{"state": "the path's start", "is": "no minimum, but the point from which DFT's free relaxation began, as the potential's search placed it", "energy_eV": -0.42, "lengths_Å": {"Si105–I108": 2.44, "I108–Ti90": 6.24}}, {"state": "the path's end", "is": "a minimum", "energy_eV": -2.47, "lengths_Å": {"Si105–I108": 4.23, "I108–Ti90": 5.26}, "bonded_neighbours_Å": {"Ti90": "N77 2.06, N98 2.11, N99 2.11, N100 2.11, N103 2.13, I109 3.05", "Si105": "H106 1.50, H107 1.56, I109 2.58, Ti91 2.60, Ti88 3.17", "I108": "Ti82 2.77"}, "bader_charges_e": {"Ti90": 1.88, "Si105": 1.42, "I108": -0.64, "sum over the atoms from the gas": -1.16}, "work_function_eV": 4.37, "dipole_e_Å": -1.18, "other_bonds_since_the_reactants": "Ti82–I108, Ti88–Si105, Ti90–I109 and Ti91–Si105 formed"}], "positions_Å": {"the path's end": "N77 5.80 3.32 10.25; Ti82 9.94 4.14 12.42; Ti88 4.97 7.45 12.30; Ti90 5.78 3.31 12.32; Ti91 7.49 5.81 12.35; N98 6.21 1.24 12.39; N99 3.71 2.89 12.35; N100 5.37 5.38 12.28; N103 7.87 3.73 12.35; Si105 6.51 6.12 14.74; H106 6.85 6.62 16.11; H107 5.23 6.97 14.49; I108 10.14 3.99 15.18; I109 5.43 3.85 15.30"}, "notes_on_the_results": {"doubts": ["The program warned of the electronic state or energy of the path's start (density in vacuum)."]}}], "other_sorts_that_were_searched": [{"sort": "scission of its Si–H bond", "equation": "SiH₂I₂ → SiHI₂* + H*", "outcome": "The potential ranked it behind those above, so DFT didn't follow it."}], "rates": {"about": "Rates are by transition-state theory, from each named method's energies on r²SCAN+rVV10's structures, with a value for each temperature. The spread is the range of the methods' logarithms. rev-vdW-DF2 and optB88-vdW are close kin, so their agreement shows little. Gases are ideal, with their translation, rigid rotation, symmetry number and spin. Calculated vibrations are r²SCAN+rVV10's harmonic ones, of the whole molecule and of the surface's light atoms that it engages. A small imaginary one counts as real, and any under 50 cm⁻¹ is raised to that. Every site is taken to cover 0.2 nm², to match the calculated one, to ignore its neighbours and to trap each molecule that strikes it while it's empty. Desorption follows from that by detailed balance. “At once” marks a constant over kT/h, about 10¹³ s⁻¹, where this theory fails and no spread is given. A reaction's rate is how fast an unreacted site is converted for good, if that were its only reaction. A product can fall back until its by-product leaves, or until a further step uses it up, which is assumed to take a second. Only the time that a site spends unreacted is counted, so a rate can exceed that step's. The rate includes the wait for a molecule, so it can't exceed the collisions, and methods that all reach that limit may still differ on the barrier. Tunnelling, other conformers and a weakly bound molecule's free gliding are left out, so the spread isn't the whole error. These are single steps on an ideal face, and not rates of growth.", "celsius": [150, 250, 350, 450], "gas_pressure_Pa": 10, "log10_collisions_with_a_site_per_second": [4.2, 4.1, 4.1, 4.1], "the_whole_molecule": {"vibrations": "calculated", "entropy_of_adsorption_J_per_mol_K_at_250_C_and_1_bar": -165, "desorption": {"log10_prefactor_per_second_at_250_C": 16.5, "arrhenius_activation_energy_eV_at_250_C": {"r²SCAN+rVV10": 2.49, "rev-vdW-DF2": 2.1, "optB88-vdW": 2.3}, "log10_rate_constant_per_second": {"r²SCAN+rVV10": [-13.1, -7.4, -3.6, -0.8], "rev-vdW-DF2": [-8.5, -3.7, -0.4, 1.9], "optB88-vdW": [-10.9, -5.6, -2.1, 0.5], "spread": [4.6, 3.7, 3.2, 2.7]}}, "log10_share_of_sites_taken_if_it_did_not_react": {"r²SCAN+rVV10": [0.0, 0.0, 0.0, 0.0], "rev-vdW-DF2": [0.0, 0.0, 0.0, 0.0], "optB88-vdW": [0.0, 0.0, 0.0, 0.0], "spread": [0.0, 0.0, 0.0, 0.0]}}, "reactions": [{"equation": "SiH₂I₂ → SiH₂I* + I*", "note": "No barrier was found on the path to its product. By r²SCAN+rVV10 at 150 °C its product mostly falls back, so its rate rests on the assumed further step, and would be higher if that is quicker, as when its parts move apart on the metal or one of them desorbs.", "vibrations": "calculated", "log10_rate_of_first_reaching_its_product_per_site_per_second": {"r²SCAN+rVV10": [4.2, 4.1, 4.1, 4.1], "rev-vdW-DF2": [4.2, 4.1, 4.1, 4.1], "optB88-vdW": [4.2, 4.1, 4.1, 4.1], "spread": [0.0, 0.0, 0.0, 0.0]}, "log10_rate_per_site_per_second": {"r²SCAN+rVV10": [-1.5, -1.3, -1.2, -1.1], "rev-vdW-DF2": [-1.4, -1.2, -1.1, -1.0], "optB88-vdW": [-1.5, -1.3, -1.2, -1.1], "spread": [0.1, 0.1, 0.1, 0.1]}}]}, "run_times": ["placing of the adsorbate's starts, by geometry alone: 3 s on 4 vCPUs (AMD EPYC).", "relaxations with a learned potential, and not DFT, 2 runs (109 atoms): 3 to 18 s each on one shared H100.", "anneals by molecular dynamics, and relaxations with a learned potential, and not DFT, 2 runs (109 atoms): 44 to 78 s each on one shared H100.", "search for poses with the learned potential PET-MAD-S 1.6.0 and D3 (109 atoms): 510 s on 16 vCPUs (Intel Xeon).", "r²SCAN+rVV10 relaxation, with the learned potential PET-MAD choosing the steps, 7 runs (104 to 109 atoms): 114 to 1,256 s each on 16 vCPUs (AMD EPYC, Intel Xeon).", "r²SCAN+rVV10 single point, with a search for lower electronic states, 4 runs (104 to 109 atoms): 586 to 1,710 s each on 16 vCPUs (AMD EPYC, Intel Xeon).", "r²SCAN+rVV10 relaxation of a molecule in the DFT code, with the learned potential PET-MAD choosing the steps (5 atoms): 16 s on 8 vCPUs (AMD EPYC).", "r²SCAN+rVV10 single point of a molecule in the DFT code, with a search for lower electronic states (5 atoms): 22 s on 8 vCPUs (AMD EPYC).", "search for the step's paths with the learned potential PET-MAD and D3(BJ), 2 runs (109 atoms): 2,080 to 3,582 s each on 16 vCPUs (AMD EPYC, Intel Xeon).", "r²SCAN+rVV10 search for saddles and their ends in the DFT code, with the learned potential PET-MAD choosing the steps (109 atoms): 6,623 s on 32 vCPUs (Intel Xeon).", "rev-vdW-DF2 single point of a molecule in the DFT code, with a search for lower electronic states (5 atoms): 28 s on 8 vCPUs (AMD EPYC).", "optB88-vdW single point of a molecule in the DFT code, with a search for lower electronic states (5 atoms): 25 s on 8 vCPUs (AMD EPYC).", "RPBE single point of a molecule in the DFT code, with a search for lower electronic states (5 atoms): 16 s on 8 vCPUs (AMD EPYC).", "rev-vdW-DF2 single point, with a search for lower electronic states, 3 runs (104 to 109 atoms): 510 to 1,466 s each on 16 vCPUs (AMD EPYC, Intel Xeon).", "optB88-vdW single point, with a search for lower electronic states, 3 runs (104 to 109 atoms): 279 to 393 s each on 16 vCPUs (AMD EPYC).", "RPBE single point, with a search for lower electronic states, 3 runs (104 to 109 atoms): 461 to 971 s each on 16 vCPUs (AMD EPYC, Intel Xeon).", "r²SCAN+rVV10 force constants by finite differences in the DFT code, 2 runs (109 atoms): 1,528 to 1,766 s each on 16 vCPUs (AMD EPYC, Intel Xeon).", "r²SCAN+rVV10 force constants by finite differences in the DFT code (5 atoms): 164 s on 8 vCPUs (Intel Xeon)."]}